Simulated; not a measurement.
{"formula": "Mg3ZrPd4", "space_group": "P4/mmm", "property": "orbital make-up of the electronic states", "method": {"name": "r²SCAN, with Löwdin's projections of the states", "program": "our DFT code", "known_error": "In our tests on 61 crystals, our DFT code and VASP agreed within 0.05 eV on a centre and 1 point on a share nine times in ten, but another choice of orbitals often changes a share by 10 to 60% of itself, and typically moves a centre by 0.1 eV, or by 0.3 for an early metal's d and 0.7 for a metal's p."}, "notes": ["Our DFT code projects the states on free atoms' orbitals, made orthogonal by Löwdin's method, and our own script averages over energy, so counts and shares are approximate.", "A shell's centre is the mean energy of the middle 80% of its filled states, over all its element's atoms, and its marks are the means around their 10% and 90% points. Its count includes its share of the bonds, so a formally empty shell has one too.", "Energies are from the Fermi level, and states are counted down to −12 eV, or −17 for Zr 4d. A shell may have gaps between its marks, so its centre is a mean and needn't be a level. Weight in a distant band can pull a mark far out, and the centre too.", "Densities of states are of both spins, and are converged to about 5%, except beside narrow peaks and in dips. Those at the Fermi level are averaged over about 0.1 eV, so beside a steep edge they take in its tail."], "caution": "Some of these results are doubtful; see the notes after them.", "structure": {"cell": {"a": 3.117, "c": 13.494}, "sites": [["Mg", "1a", 0, 0, 0], ["Mg", "2g", 0, 0, 0.2392], ["Zr", "1b", 0, 0, 0.5], ["Pd", "2h", 0.5, 0.5, 0.1192], ["Pd", "2h", 0.5, 0.5, 0.3619]], "relaxed_in": "r²SCAN", "starting_structure": "a calculated one from the Alexandria database"}, "values": {"filled_shells": {"Zr 4d": {"electrons_per_atom": 3.0, "centre_eV": -2.39, "lower_mark_eV": -4.7, "upper_mark_eV": -0.3}, "Pd 4d": {"electrons_per_atom": 9.5, "centre_eV": -3.44, "lower_mark_eV": -4.6, "upper_mark_eV": -2.2}}, "states_at_the_fermi_level_per_eV_per_atom": 0.54, "mean_states_per_eV_per_atom_in_ranges_from_the_fermi_level": {"−1.5 to 0 eV": 0.37, "−0.3 to 0 eV": 0.42, "0 to 0.3 eV": 0.57, "0 to 1.5 eV": 0.48}, "shares_at_the_fermi_level_percent": {"Zr 4d": 38, "Pd 4d": 21, "the rest": 41}, "states_at_the_fermi_level_per_eV_per_atom_of_its_element": {"Zr 4d": 1.65, "Pd 4d": 0.23}}, "ground_state": {"method": "r²SCAN", "program": "our DFT code", "energy_above_hull_meV_per_atom": 15, "magnetic_order": "none"}, "notes_on_the_results": {"notes": ["Within 1.5 eV of the Fermi level the density of states, per eV and atom and averaged over about 0.1 eV, is highest (0.58) at +0.15 eV. Within 1.5 eV of the Fermi level it is lowest (0.28) at −1.35 eV.", "The rest of the states lies in shells that aren't named, such as most elements' outer s, or in no orbital, as between the atoms. At the Fermi level it is so large that the named shells are a poor description. Most metals' empty p shells aren't projected on, so their neighbours' counts and shares take in part of that weight."]}, "run_times": {"this_property": ["Our DFT code, r²SCAN single point with density of states (8 atoms, 363 k-points, 2,205-point k-mesh for the density of states): 11 s on 16 vCPUs (AMD EPYC)."]}}